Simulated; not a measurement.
{"formula": "SrAs3", "space_group": "C2/m", "property": "surface energy and work function", "of": {"face": "(1 1 -1)", "terminations": ["half a plane of As, with As at 0.66 Å and As at 1.26 Å beneath it as cut", "half a plane of As, with Sr at 0.55 Å beneath it as cut"]}, "method": {"name": "r²SCAN+rVV10 on a slab", "program": "dft", "known_error": "In our r²SCAN tests, work functions were 0.2 eV too low on average and up to 0.7 (37 faces of 16 crystals), and five elements' mean surface energies within 21% of measurement; compounds' are untested."}, "notes": ["The surface stress is rough: in our test on one face of a metal, it went from 0.8 to 1.9 N/m with the mesh and the thickness.", "The cut leaves half of one plane on each side, and a face that ends in a whole plane can have very different values.", "The slab's two sides differ, so its energy and stress are their means, and any pair of numbers is in the order of the terminations.", "The slab is bare and stoichiometric. A learned potential (PET-OMat) chose its cut and starting positions, from which r²SCAN+rVV10 relaxed it, with its middle held. A reconstruction may have been missed, and no other thickness was tried."], "caution": "Some of these results are doubtful; see the notes after them.", "values": {"mean_surface_energy_J_per_m2": 0.81, "work_function_eV": [4.41, 3.25], "mean_tensile_surface_stress_averaged_over_directions_N_per_m": 0.8, "outer_atoms_move_out_from_slab_middle_A": [{"As": -0.15}, {"As": -0.3}]}, "structure": {"cell": {"a": 9.61, "b": 7.674, "c": 5.88, "beta": 112.77}, "sites": [["Sr", "4i", 0.1634, 0, 0.3344], ["As", "4i", 0.4962, 0, 0.7873], ["As", "8j", 0.1387, 0.2324, 0.8059]], "relaxed_in": "r²SCAN+rVV10", "starting_structure": "a calculated one from the Materials Project", "slab": {"atoms": 48, "thickness_A": 13.7, "surface_cell": {"a": 6.15, "b": 14.21, "gamma": 93.4}}}, "ground_state": {"method": "r²SCAN+rVV10", "program": "dft", "energy_above_hull_meV_per_atom": 0, "magnetic_order": "none"}, "notes_on_the_results": {"notes": ["Relaxing forms new As–As bonds of 2.56 Å in place of severed ones.", "It moves As atoms by up to 1.3 Å, so the values are of a face that has rearranged, and may no longer end as it was cut.", "The cut breaks 14.9 Sr–As (3.12 to 3.51 Å) and 3.4 As–As (2.45 to 2.47 Å) bonds per nm², besides 1.1 Sr–As (3.61 Å) contacts, for the two new faces together.", "Another cut of this face gives 0.77 J/m², as the mean of its two sides.", "Another cut of this face gives 0.86 J/m²."]}, "run_times": {"this_property": ["The learned potential PET-OMat, first guess at the structure, which DFT may not use (8 atoms): 10 s on 4 vCPUs (Intel Xeon).", "The learned potential PET-OMat, screening and relaxations of candidate slabs, 3 runs (at most 112 atoms): from 48 s (1 face) to 3.9 min (12 faces) on 16 vCPUs (AMD EPYC), summing to 5.8 min.", "r²SCAN+rVV10 relaxation in a fixed cell, 6 runs (cell with vacuum): from 44 s (24 atoms, 36 k-points, 7 steps) to 3.5 min (48 atoms, 18 k-points, 7 steps) on 16 vCPUs (AMD EPYC), summing to 11 min.", "r²SCAN+rVV10 single point, 10 runs: from 14 s (8 atoms, 972 k-points) to 2.1 min (24 atoms, 90 k-points, cell with vacuum) on 16 vCPUs (AMD EPYC), summing to 11 min.", "r²SCAN+rVV10 single point with band energies, 2 runs (24 atoms, cell with vacuum): 2.4 min (72 k-points, bands at 20 k-points) and 2.8 min (90 k-points, bands at 29 k-points) on 16 vCPUs (AMD EPYC).", "Together these used 8.9 vCPU-hours.", "These runs were for 6 cuts of its faces together."]}}